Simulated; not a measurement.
{"formula": "Rb2ReBr2Cl4", "space_group": "I4/mmm", "property": "relaxed structure and formation energy", "method": {"name": "r²SCAN+rVV10", "program": "dft"}, "notes": ["A learned potential took the relaxation's first steps, and DFT finished it. No distortion of lower symmetry was looked for, except any that an order of spins or orbitals brings, so the crystal may be unstable against one.", "The values with spin–orbit coupling rest on a further run, with no atom moved and the spins started along c. All the others leave it out.", "The hull is built from a list of measured and predicted phases of these elements, in the same method. Most of those were relaxed by a learned potential and then loosely by DFT, which in a few left the potential's cell as it was.", "In our tests the cohesive energies of 22 transition metals missed by 0.4 eV per atom on average, and a compound carries its elements' errors in proportion.", "The formation energy is relative to bcc Rb, hcp Re, solid Br₂ and Cl₂ molecules.", "Our list of phases has no other structure of this formula, so none was compared.", "Its gap is called direct or indirect in the zone of the magnetic cell, which is twice as large as the crystal's primitive cell and folds its bands.", "Without a U, the gap in r²SCAN+rVV10 of a compound with moments on an open d shell can be several times too narrow.", "With spin–orbit coupling a gap in r²SCAN+rVV10 is usually too narrow, so it needn't be nearer the real one than the gap without.", "The magnetic orders were compared without spin–orbit coupling, which is strong on Re, and can change which is lowest.", "r²SCAN+rVV10 can choose the wrong magnetic order, or give one to a crystal that really has none."], "structure": {"cell": {"a": 7.136, "c": 10.05}, "sites": [["Rb", "4d", 0, 0.5, 0.25], ["Re", "2a", 0, 0, 0], ["Br", "4e", 0, 0, 0.2505], ["Cl", "8h", 0.2342, 0.2342, 0]], "relaxed_in": "r²SCAN+rVV10", "before_relaxation": {"source": "a calculated one from the Alexandria database", "space_group": "I4/mmm", "cell": {"a": 7.425, "c": 10.405}, "sites": [["Rb", "4d", 0, 0.5, 0.25], ["Re", "2a", 0, 0, 0], ["Br", "4e", 0, 0, 0.2443], ["Cl", "8h", 0.2266, 0.2266, 0]]}}, "values": {"formation_energy_eV_per_atom": -1.52, "energy_above_hull_meV_per_atom": 4, "cohesive_energy_eV_per_atom": 3.51, "band_gap_eV": 1.82, "gap_is_direct": false, "least_direct_gap_eV": 1.97, "density_g_per_cm3": 4.27, "volume_Å3_per_atom": 28.43, "magnetic_order": "antiferromagnetic", "kind_of_order_is_decided_in_this_method": true, "net_moment_μB_per_formula_unit": 0.0, "formation_energy_with_spin_orbit_eV_per_atom": -1.512, "band_gap_with_spin_orbit_eV": 1.71, "dimensions_of_bonding": 3, "is_polar": false, "nearest_neighbours_Å": {"Re–Cl": 2.36, "Re–Br": 2.52, "Rb–Cl": 3.56}, "neighbours": {"Rb": "8 Cl at 3.56 Å and 4 Br at 3.57 Å [RbCl₈Br₄ cuboctahedron]", "Re": "4 Cl at 2.36 Å and 2 Br at 2.52 Å [ReCl₄Br₂ octahedron]", "Br": "1 Re at 2.52 Å and 4 Rb at 3.57 Å", "Cl": "1 Re at 2.36 Å and 4 Rb at 3.56 Å"}, "lowest_mixture_of_other_formulas": [{"formula": "Rb2ReCl6", "space_group": "Fm-3m", "share_of_atoms": 0.667, "formation_energy_eV_per_atom": -1.675, "structure_is_by_analogy": true}, {"formula": "Rb2ReBr6", "space_group": "Fm-3m", "share_of_atoms": 0.333, "formation_energy_eV_per_atom": -1.222, "structure_is_by_analogy": true}], "energy_above_that_mixture_meV_per_atom": 4}, "notes_on_the_results": {"on_the_method": {"known_error": "On compounds with a large volume per atom in our tests, it missed measured formation enthalpies by 0.06 eV per atom and volumes by 1.7% on average. Its competing phases and elements may have used any of our builds. Put on one zero, their energies agreed within 0.13 meV per atom in nine of ten, but about one magnetic run in fifty ended in another state."}}, "run_times": {"relaxation_and_ground_state": ["The learned potential PET-MAD, first guess at the structure, which DFT may not use (9 atoms): 11 s on 4 vCPUs (Intel Xeon).", "r²SCAN+rVV10 single point, 10 runs: from 6 s (9 atoms, 3×3×3 k-mesh, light settings) to 35 s (9 atoms, 144 k-points, spin-polarised) on 4 vCPUs (Intel Xeon), summing to 2.7 min.", "r²SCAN+rVV10 single point (18 atoms, 72 k-points, spin-polarised): 20 s on 16 vCPUs (Intel Xeon).", "r²SCAN+rVV10 relaxation (9 atoms, 75 k-points, spin-polarised, 5 steps): 23 s on 16 vCPUs (Intel Xeon).", "r²SCAN+rVV10 single point with band energies, 3 runs (18 atoms, spin-polarised): from 7 s (72 k-points, bands at 21 k-points) to 17 s (72 k-points, bands at 29 k-points) on 16 vCPUs, summing to 37 s.", "r²SCAN+rVV10+SOC single point with band energies, 2 runs (18 atoms, 18 k-points): 12 s (with a search for the band edges over many further k-points) and 30 s (bands at 11 k-points) on 16 vCPUs.", "Together these used 44 vCPU-minutes."]}}